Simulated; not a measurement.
{"formula": "NbCoAl2", "space_group": "P4/mmm", "property": "magnetocrystalline anisotropy and orbital moments", "method": {"name": "r²SCAN with spin–orbit coupling, in the projected form, by second variation, summed by tetrahedra", "program": "dft", "known_error": "On 20 ferromagnetic metals in our tests, given their measured structures and orders, it had the measured easy direction for 16 and the anisotropy constant within a factor of two for 10, but another order can reverse its sign. r²SCAN has no unique form for spins that can tilt. On 60 random magnets with small cells, in the DFT code but with smearing, older PAW data and coarser k-meshes, the spin–orbit part in its multicollinear form, which we trust less, differed from the projected form's by a median of 21%, and had the other sign for 6. In the projected form, second variation came within 10% of self-consistent runs for 56 of the 58 of those that had both."}, "notes": ["The anisotropy is for 0 K, and includes the dipolar energy. We haven't tested the orbital moments against measurements.", "The remaining notes are on the crystal's structure and ground state.", "r²SCAN puts the magnetic metals Cr, Fe and Co too low in energy beside many of their compounds, so one that has been made can seem unstable, most of all where that element is among its competing phases.", "r²SCAN can give a metal moments that are too large, or that the real one lacks, and can choose the wrong order."], "values": {"anisotropy_constant_MJ_per_m3": -0.083, "anisotropy_energy_meV_per_magnetic_atom": -0.029, "easy_plane_at_right_angles_to": "c", "direction_is_clear_of_the_k_point_error": true, "orbital_moments_μB": {"spins along c": {"Co": 0.021}, "spins along a": {"Co": 0.024}}}, "structure": {"cell": {"a": 2.867, "c": 6.814}, "sites": [["Nb", "1a", 0, 0, 0], ["Co", "1b", 0, 0, 0.5], ["Al", "2h", 0.5, 0.5, 0.2984]], "relaxed_in": "r²SCAN", "starting_structure": "a calculated one from the Alexandria database"}, "ground_state": {"method": "r²SCAN", "program": "dft", "energy_above_hull_meV_per_atom": 27, "magnetic_order": "antiferromagnetic"}, "notes_on_the_results": {"notes": ["In the calculated order, spins are parallel out to 6.41 Å, and opposed in all of the Co–Co pairs at 6.81 Å and in all at 7.39 Å. The real crystal's pattern can be another.", "Spin–orbit coupling is added to the collinear state by second variation. In r²SCAN the spin moments within atomic spheres are Co ±0.80 μB.", "The spins lie in the plane at right angles to c. Along c they cost 0.0289 meV per magnetic atom more, so K = −0.083 MJ/m³, to within about 0.003 from the k-points and how they are summed.", "In meV per magnetic atom, the energy along a less that along c is made of −0.0246 from spin–orbit coupling in second variation with smearing, +0.0019 from removing the smearing and −0.0063 from the dipolar fields between the atoms (without a sample's shape). Half the change in each element's spin–orbit energy is Nb −0.0135, Co −0.0113, Al −0.0004. That splits what two elements cause together equally between them, and would add up to the first part if second order were exact.", "Orbital moments are means over a site's atoms, projected on orthogonalised (Löwdin) atomic orbitals, in second variation, and positive where parallel to the atom's spin.", "The dipolar part is summed over the spin density of the run without spin–orbit coupling. It leaves out each atom's field on itself, taking an atom to be all the points that lie nearest to it. With touching spheres as the atoms, it would be −0.0060 meV per magnetic atom, in place of −0.0063.", "In its projected form, r²SCAN sees the spin density only along the direction that is being tested, so a tilt of the spins away from that direction has no exchange field.", "The finest k-mesh has 4,056 points. The directions' energies are summed on it by tetrahedra, which have no smearing but converge more slowly with the k-mesh. The density, the spin and orbital moments and the elements' shares have a Gaussian smearing of 0.1 eV. The PAW data and the cutoff, of 561 eV, are the defaults of the DFT code."]}, "run_times": {"this_property": ["r²SCAN single point (8 atoms, 507 k-points, spin-polarised): 19 s on 4 vCPUs (Intel Xeon).", "NumPy and SciPy, dipolar sum over the spin density: 4 s on 4 vCPUs (Intel Xeon).", "r²SCAN single point with force-theorem magnetic anisotropy, continued from the converged state (8 atoms, 507 k-points, 4,056-point k-mesh for the non-self-consistent bands, spin-polarised): 2.5 min on 4 vCPUs (Intel Xeon).", "Together these used 11 vCPU-minutes."]}}